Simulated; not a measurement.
{"formula": "CaMg2As2", "space_group": "P-3m1", "property": "relaxed structure and formation energy", "method": {"name": "r²SCAN", "program": "our DFT code", "known_error": "On compounds other than oxides and halides in our tests, it missed measured formation enthalpies by 0.06 eV per atom and volumes by 1.6% on average. Its competing phases and elements may have used any of our builds. Put on one zero, their energies agreed within 0.13 meV per atom in nine of ten, but about one magnetic run in fifty ended in another state."}, "notes": ["A learned potential took the relaxation's first steps, and DFT finished it. No distortion of lower symmetry was looked for, except any that an order of spins or orbitals brings, so the crystal may be unstable against one.", "The hull is built from a list of measured and predicted phases of these elements, in the same method. Most of those were relaxed by a learned potential and then loosely by DFT, which in a few left the potential's cell as it was.", "The formation energy is relative to fcc Ca, hcp Mg and black As (not its usual form).", "Our list of phases has no other structure of this formula, so none was compared.", "The gap in r²SCAN is typically 20 to 30% too narrow, by our tests."], "structure": {"cell": {"a": 4.347, "c": 7.117}, "sites": [["Ca", "1a", 0, 0, 0], ["Mg", "2d", "1/3", "2/3", 0.3662], ["As", "2d", "1/3", "2/3", 0.7492]], "relaxed_in": "r²SCAN", "before_relaxation": {"source": "a measured one from the Crystallography Open Database", "space_group": "P-3m1", "cell": {"a": 4.34, "c": 7.13}, "sites": [["Ca", "1a", 0, 0, 0], ["Mg", "2d", "1/3", "2/3", 0.3658], ["As", "2d", "1/3", "2/3", 0.7493]]}}, "values": {"formation_energy_eV_per_atom": -1.137, "energy_above_hull_meV_per_atom": 0, "cohesive_energy_eV_per_atom": 3.39, "band_gap_eV": 1.67, "gap_is_direct": false, "least_direct_gap_eV": 2.34, "density_g_per_cm3": 3.4, "volume_Å3_per_atom": 23.3, "magnetic_order": "none", "dimensions_of_bonding": 3, "is_polar": false, "nearest_neighbours_Å": {"Mg–As": 2.64, "Ca–As": 3.08}, "neighbours": {"Ca": "6 As at 3.08 Å [CaAs₆ octahedron]", "Mg": "4 As (3 at 2.64 and 1 at 2.73 Å) [MgAs₄ tetrahedron]", "As": "4 Mg (3 at 2.64 and 1 at 2.73 Å) and 3 Ca at 3.08 Å"}, "shortest_distances_of_other_pairs_Å": {"Mg–Mg": 3.15, "Ca–Mg": 3.62}, "lowest_mixture_of_other_formulas": [{"formula": "Mg3As2", "space_group": "Ia-3", "share_of_atoms": 0.5, "formation_energy_eV_per_atom": -0.794, "structure_is_from": "the Materials Project"}, {"formula": "Ca2MgAs2", "space_group": "Cmc2_1", "share_of_atoms": 0.5, "formation_energy_eV_per_atom": -1.267, "structure_is_from": "OQMD"}], "energy_above_that_mixture_meV_per_atom": -107}, "measured": ["Measured at an unlisted temperature: a = 4.340 Å and c = 7.130 Å (Zeitschrift für Naturforschung B 32, 612, 1977; COD 7221199). The relaxed volume is 0.1% larger. In the measured cell, the relaxed fractional coordinates put every atom within 0.01 Å of its measured place.", "Measured: density 3.4 g/cm³ (Al2CaSi2 type, X-ray density).", "Measured: volume 23.26 Å³/atom (diffraction)."], "repeats": [{"of": "relaxation and ground state", "report": ["VASP relaxed CaMg₂As₂ again in r²SCAN, from our DFT code's structure but with its own starting spins, with VASP's own PAW files and energies of the elements. Our DFT code's values are in brackets.", "It has space group P-3m1, with a = 4.343 Å (4.347 Å), c = 7.105 Å (7.117 Å), and no atom shifted by more than 0.002 Å within the cell.", "Formation energy: −1.141 eV per atom (−1.137).", "Volume: 23.21 Å³ per atom (23.30).", "Gap: 1.66 eV (1.67)."], "run_times": {"this_calculation": ["The learned potential PET-OMat, finite-difference Hessian to precondition DFT's relaxation (5 atoms): 12 s on 4 vCPUs (AMD EPYC)."]}}], "notes_on_the_results": {"notes": ["Through its 6 As, Ca shares edges with 6 Ca and 6 Mg, and corners with 12 Mg. Through its 4 As, Mg shares edges with 3 Ca and 3 Mg, and corners with 6 Ca and 6 Mg (Mg–As–Mg 111°).", "The relaxed crystal is itself among the listed phases, one from the Materials Project, and the Materials Project or the COD lists a sample in its space group.", "No moments survive from a start with parallel spins.", "The band gap is indirect, from Γ to M. The least direct gap lies at Γ."]}, "run_times": {"relaxation_and_ground_state": ["Our DFT code, r²SCAN single point, 2 runs (5 atoms): 6 s (450 k-points) and 10 s (108 k-points, spin-polarised) on 4 vCPUs (Intel Xeon).", "Our DFT code, r²SCAN relaxation (5 atoms, 108 k-points, 4 steps): 6 s on 4 vCPUs (Intel Xeon 6975P-C).", "Our DFT code, r²SCAN single point with band energies, 2 runs (5 atoms, 108 k-points): 4 s (bands at 26 k-points) and 10 s (bands at 69 k-points) on 4 vCPUs (Intel Xeon).", "Together these used 2.4 vCPU-minutes."]}}